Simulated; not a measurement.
{"film": "amorphous In–Zn oxide (In:Zn = 2:1)", "defect": "an oxygen vacancy", "method": "Plane-wave PAW DFT in VASP 6.6.1, with the potentials In_d, Ga_d_GW, Zn, O and H, at 450 eV, in a periodic amorphous cell of about 72 metal atoms, made self-consistent at the one k-point (¼, ¼, ¼). Each run begins with a rough one in PBEsol, which in a charged cell gives a BRMIX warning, as it starts from neutral atoms. Every run is a single point at a structure that r²SCAN relaxed in our DFT code, in a cell that a learned potential had quenched. A defect's structure is a minimum from a search about one site. It needn't be the lowest there, nor its charge the stable one. The cell has one defect for about 100 O, and a uniform background cancels any charge. Its O are matched to the perfect film's by the least movement, which also names any vacant site, and a distance from the defect is from the nearest of that site and its H. The O K edge is the absorption of X-rays by one O's 1s electron, in the dipole approximation, as the mean of three polarisations. The cell is made self-consistent, without spin, with a whole 1s electron or half of one taken from that O and from the cell, in the meta-GGA r²SCAN or LAK. With that density held, the empty levels are found at four special k-points. A line's energy is its level, plus the cost in total energy of the whole hole in the same functional, plus one constant for each method, which puts crystalline ZnO's highest peak at 537.6 eV, the median of seven published spectra, which span 1.1 eV. Lines are Gaussians, 1 eV wide at half height, and there are no vibrations or excitations of a second electron. Everything is for 528 to 548 eV. The edge is where the cross-section first reaches 0.25 Mb, the mean energy is weighted by it, and a peak is a maximum that stands out by 3% of the highest. An initial-state shift is the depth of r²SCAN's 1s level with no hole, less the mean in the perfect cell. For that, the levels of the half of the atoms that lie furthest from the defect are aligned with the perfect cell's. The O is the hydroxyl's, or at a vacancy the one within 4 Å whose level the vacancy changes most, up or down. It's compared with the O at the same site of the perfect film. A film's spectrum would be the mean over all its O. The initial-state shifts aren't corrected for the charged defect's periodic images or background. In, Ga and Zn count as bonded to O within 2.65, 2.35 and 2.5 Å, and to H within 2.45, 2.2 and 2.25, and H to O within 1.3.", "film's_making": "The film is modelled by 8 cubic, periodic and stoichiometric cells of 168 atoms, with no surface and no hydrogen of their own. A learned potential cooled each from a melt, at 30 K/ps from 1,900 to 700 K, at no pressure. Most compositions were cooled more slowly, but those like this one then tend to crystallise. r²SCAN relaxed the cells to zero pressure, though a cube keeps a shear stress of about 1 GPa, and aged them: it put a vacancy (neutral, and +2) or a proton at each O, or a hydride beside each metal atom, relaxed, undid that and relaxed again, and kept any form that was over 0.04 eV lower with no O–O or metal–metal bond. A wider search can still find lower ones. A sputtered or ALD film isn't made so, and its structure may differ.", "known_errors": "At three sites in r²SCAN with a whole hole, a 3×3×3 mesh in place of the four k-points changed the cross-section by 1% on average, and moved the edge and peaks by at most 0.1 eV, though a faint peak can come or go. No larger cell was tried, and no second code has repeated a spectrum.", "lab_check": "Six measured peaks of crystalline β-Ga₂O₃, In₂O₃ and Mg(OH)₂ were compared with our nearest ones. On the scale that we had fixed beforehand, from the highest peaks of ZnO and MgO, r²SCAN's with a whole hole were 1.0 eV off on average, or 30% of the peaks' spacing, which misses our bar of 15%. That matched different peaks of MgO, so after seeing the spectra we set the scale here on ZnO alone. On it the miss is 0.5 eV (15%) with a whole hole in either functional, which is no fresh test. Half a hole does as well on the oxides, but gives no separate first peak in the hydroxide. The heights weren't checked, and we found no measured spectrum of a film like these or of a defect.", "series": "O K edges: oxygen vacancies in amorphous In–Zn oxide (In:Zn = 2:1)", "cell": {"name": "cell 6, site 154", "atoms_with_no_defect": "In48 Zn24 O96", "side_Å": 13.01, "film's_density_g/cm³": 6.48}, "charge": "+2", "metals_about_the_vacant_site_in_the_perfect_film": "In3", "atoms_within_4_Å_of_the_defect_or_described_below,_by_their_numbers_in_this_cell,_xyz_in_Å": "the vacant site: 0.00 0.00 0.00; In 2: 0.65 -0.62 -1.82; O 81: -1.08 -1.53 -1.42; In 32: -1.40 1.97 -0.55; O 164: 2.11 0.90 -1.40; O 90: -2.61 0.53 0.65; O 159: -0.57 2.37 1.38; O 92: -0.96 -2.59 1.53; O 74: 2.87 -1.13 1.37; In 33: -2.66 -1.50 1.53; O 151: -2.12 1.17 -2.45; In 46: -0.82 -3.37 -0.39; O 122: 0.34 0.44 -3.52; O 146: -0.13 3.18 -1.62; O 108: 2.17 -2.01 -2.03; O 73: 0.17 -0.89 3.51; In 24: -3.05 -0.68 -1.89; In 28: -2.19 1.64 2.62; In 6: 2.18 -0.46 3.20; Zn 61: 3.43 -0.47 -1.92; In 7: 2.90 -2.75 0.06", "O": "atom 164", "is": "the most changed O within 4 Å", "neighbours_(and_how_many_O_each_metal_has)": "Zn at 1.97 Å (4 O), In at 2.15 Å (4 O), In at 2.22 Å (6 O), In at 2.34 Å (6 O)", "from_the_defect_Å": 2.69, "in_the_perfect_film": "Zn at 1.91 Å (4 O), In at 2.09 Å (6 O), In at 2.18 Å (6 O), In at 2.64 Å (5 O)", "moved_from_there_Å": 0.29, "initial-state_shift_in_r²SCAN_eV": 0.45, "of_which_the_change_from_the_perfect_film_eV": 0.65, "absorption_in_the_perfect_film": {"cross-section_in_Mb_at_every_0.5_eV_from_528_eV": {"r²SCAN, whole hole": "0.00 0.00 0.00 0.00 0.01 0.04 0.09 0.19 0.36 0.59 0.80 0.90 0.97 1.02 0.91 0.85 0.91 0.81 0.68 0.63 0.57 0.54 0.55 0.56 0.53 0.50 0.45 0.38 0.35 0.34 0.34 0.33 0.32 0.32 0.31 0.28 0.26 0.25 0.26 0.28 0.31", "r²SCAN, half a hole": "0.00 0.00 0.00 0.01 0.03 0.08 0.14 0.23 0.37 0.57 0.72 0.82 0.95 1.07 1.05 1.05 1.05 0.96 0.91 0.83 0.75 0.76 0.78 0.73 0.68 0.63 0.55 0.47 0.43 0.42 0.41 0.40 0.41 0.39 0.35 0.31 0.29 0.28 0.30 0.31 0.32", "LAK, whole hole": "0.00 0.00 0.00 0.00 0.01 0.04 0.09 0.19 0.36 0.59 0.78 0.87 0.95 1.00 0.92 0.86 0.90 0.79 0.64 0.60 0.54 0.50 0.52 0.54 0.52 0.49 0.44 0.38 0.35 0.34 0.33 0.32 0.31 0.31 0.30 0.27 0.25 0.25 0.26 0.28 0.30"}, "peaks_in_eV_(and_Mb)": {"r²SCAN, whole hole": "534.4 (1.03), 536.0 (0.91), 539.3 (0.57)", "r²SCAN, half a hole": "534.6 (1.08), 538.9 (0.78)", "LAK, whole hole": "534.5 (1.00), 535.9 (0.90), 539.4 (0.54)"}, "edge_eV": {"r²SCAN, whole hole": 531.7, "r²SCAN, half a hole": 531.59, "LAK, whole hole": 531.7}, "mean_energy_eV": {"r²SCAN, whole hole": 538.02, "r²SCAN, half a hole": 538.2, "LAK, whole hole": 538.0}}, "absorption_with_the_defect": {"cross-section_in_Mb_at_every_0.5_eV_from_528_eV": {"r²SCAN, whole hole": "0.00 0.00 0.00 0.00 0.04 0.15 0.25 0.33 0.47 0.61 0.74 0.85 0.94 1.04 1.00 0.75 0.63 0.70 0.68 0.59 0.56 0.54 0.53 0.55 0.56 0.53 0.47 0.41 0.39 0.37 0.34 0.32 0.29 0.26 0.27 0.28 0.29 0.33 0.35 0.36 0.38", "r²SCAN, half a hole": "0.00 0.00 0.00 0.02 0.08 0.20 0.31 0.40 0.48 0.59 0.75 0.86 0.98 1.16 1.16 0.91 0.84 0.84 0.79 0.76 0.72 0.70 0.73 0.74 0.72 0.65 0.55 0.52 0.49 0.45 0.42 0.37 0.33 0.32 0.32 0.31 0.34 0.37 0.38 0.40 0.40", "LAK, whole hole": "0.00 0.00 0.00 0.01 0.08 0.19 0.25 0.32 0.47 0.60 0.71 0.81 0.89 1.00 0.97 0.76 0.65 0.70 0.68 0.57 0.53 0.50 0.49 0.51 0.52 0.51 0.46 0.40 0.38 0.37 0.34 0.31 0.28 0.26 0.26 0.29 0.30 0.34 0.36 0.36 0.37"}, "peaks_in_eV_(and_Mb)": {"r²SCAN, whole hole": "534.7 (1.06), 536.7 (0.72)", "r²SCAN, half a hole": "534.7 (1.20), 539.5 (0.74)", "LAK, whole hole": "534.7 (1.02), 536.7 (0.71), 540.0 (0.52)"}, "edge_eV": {"r²SCAN, whole hole": 531.02, "r²SCAN, half a hole": 530.71, "LAK, whole hole": 531.03}, "mean_energy_eV": {"r²SCAN, whole hole": 538.01, "r²SCAN, half a hole": 538.1, "LAK, whole hole": 538.0}}, "change_from_the_perfect_film_eV": {"edge": {"r²SCAN, whole hole": -0.68, "r²SCAN, half a hole": -0.88, "LAK, whole hole": -0.67}, "mean energy": {"r²SCAN, whole hole": -0.01, "r²SCAN, half a hole": -0.1, "LAK, whole hole": 0.0}}, "run_times": ["r²SCAN ground state, with core levels and field gradients, in VASP, 2 runs (167 to 168 atoms): 589 to 598 s each on 16 vCPUs (AMD EPYC, Intel Xeon).", "r²SCAN single point with a core hole, and its absorption at that density, in VASP, 2 runs (167 to 168 atoms): 1,219 to 2,155 s each on 16 vCPUs (AMD EPYC).", "r²SCAN single point with half a core hole, and its absorption at that density, in VASP, 2 runs (167 to 168 atoms): 1,231 to 2,119 s each on 16 vCPUs (Intel Xeon).", "LAK single point with a core hole, and its absorption at that density, in VASP, 2 runs (167 to 168 atoms): 2,162 to 3,168 s each on 16 vCPUs (AMD EPYC, Intel Xeon).", "LAK ground state, with core levels and field gradients, in VASP, 2 runs (167 to 168 atoms): 744 to 747 s each on 16 vCPUs (Intel Xeon)."]}